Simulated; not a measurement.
{"formula": "SrBi6O4(PO4)4", "space_group": "P-1", "property": "point defect", "of": {"defect": "interstitial H"}, "method": {"name": "DD-RSH-CAM supercell at one k-point, with the atoms held where r²SCAN left them after a search in PBEsol, and corrected for its size", "program": "VASP 6.6.1, with our DFT code for the band gap and the permittivities, and pydefect 0.10.1 for the correction", "known_error": "Hydrogen's levels were 0.13 eV from measured ones on average in eight semiconductors, though in wide gaps it came out deep where a shallow state is also seen."}, "notes": ["Charges from +1 to −1 were calculated, in a supercell of 93 atoms whose images lie 10.1 Å apart. There, at one mean-value k-point, away from Γ, VASP relaxed eleven defect structures with PBEsol, and then, with r²SCAN, the best at each charge that the defect held. A relaxation stops, often at its first step in the second functional, once it is predicted to gain under 4 meV more in the first or 8 meV in the second, and that gain is counted. One that runs out of steps may have up to 50 meV left. The size correction (after Kumagai and Oba) uses a static permittivity of 17 to 58 by axis.", "VASP then ran DD-RSH-CAM on four of the defect's structures and on the perfect cell, with the atoms held. Those are the states that were stable in r²SCAN or might become so, and the hybrid hasn't tested any other charge. The valence-band top is the perfect cell's highest level, moved by r²SCAN's step from its k-point to the true top, and the gap of 6.0 eV is DD-RSH-CAM's by our DFT code. These values leave out spin–orbit coupling, which narrows the ground state's gap by 0.55 eV. DD-RSH-CAM's share of exact exchange falls from 100% at short range to 24% at long range, which is the inverse of the crystal's electronic permittivity, and is half way between at 0.4 Å.", "Only its likeliest places were calculated, so a lower one may have been missed. Only the nearest neighbours are listed, so longer bonds may be left out.", "In our tests on nine oxides of Zn, Cd or main-group metals, DD-RSH-CAM's gap was always wider than the measured one, by 0.7 eV on average. So this gap may be too wide, and levels may lie nearer one edge or both than is given.", "The remaining notes are on the crystal's structure and ground state.", "With spin–orbit coupling a gap in r²SCAN is usually too narrow, so it needn't be nearer the real one than the gap without."], "caution": "Some of these results are doubtful; see the notes after them.", "values": {"host_band_gap_eV": 6.05, "stable_charges": [1, -1], "transition_levels": [{"charges": "+1/-1", "above_valence_band_eV": 4.52, "below_conduction_band_eV": 1.53}]}, "structure": {"cell": {"a": 6.979, "b": 7.625, "c": 9.215, "alpha": 107.25, "beta": 93.22, "gamma": 112.18}, "sites": [["Sr", "1a", 0, 0, 0], ["Bi", "2i", 0.1941, 0.6954, 0.6731], ["Bi", "2i", 0.3322, 0.1262, 0.5102], ["Bi", "2i", 0.4352, 0.7892, 0.0837], ["P", "2i", 0.0475, 0.2684, 0.7581], ["P", "2i", 0.3456, 0.3982, 0.2576], ["O", "2i", 0.0477, 0.7891, 0.4142], ["O", "2i", 0.1228, 0.8269, 0.1556], ["O", "2i", 0.1288, 0.261, 0.2782], ["O", "2i", 0.1493, 0.5005, 0.8333], ["O", "2i", 0.2123, 0.1779, 0.76], ["O", "2i", 0.3226, 0.9057, 0.9011], ["O", "2i", 0.353, 0.3261, 0.0844], ["O", "2i", 0.3737, 0.6196, 0.314], ["O", "2i", 0.4449, 0.9702, 0.6343], ["O", "2i", 0.4805, 0.6218, 0.6457]], "relaxed_in": "r²SCAN", "starting_structure": "a measured one from the Crystallography Open Database"}, "ground_state": {"method": "r²SCAN", "program": "our DFT code", "energy_above_hull_meV_per_atom": 0, "magnetic_order": "none"}, "notes_on_the_results": {"notes": ["As the Fermi level rises through the gap, the defect's charge goes from +1 to −1. (+1/−1) lies 4.52 eV above the valence-band top and 1.53 eV below the conduction-band bottom. It takes more than one electron at once (negative U), and there the charge 0 lies 0.55 eV higher.", "Counting from the valence-band top, the study from r²SCAN's energies, in HSE06's gap of 4.9 eV, has (+1/−1) at 3.61 eV. That puts (+1/−1) 1.32 eV below HSE06's conduction-band bottom.", "At a charge of +1, it has 2 O at 1.21 Å. At a charge of −1, it has 2 Bi at 1.97 to 2.23 Å and 2 O at 2.31 to 2.37 Å.", "At a charge of −1, DD-RSH-CAM leaves a force of 0.8 eV/Å, net of any in the perfect cell, on an atom, so that state might gain up to some tenths of an eV by relaxing.", "The remaining notes are on the crystal's structure and ground state.", "Without spin–orbit coupling, a wide gap in r²SCAN of an oxide of Bi is typically within about 10% of the measured edge of absorption."]}, "run_times": {"this_property": ["Our DFT code, r²SCAN DFPT permittivity and Born charges with their ground state (31 atoms, 24 k-points, further k-points of its own for the field's response): 35 s on 16 vCPUs (AMD EPYC).", "Our DFT code, RPA@r²SCAN dielectric matrix at one q-point with its ground state (31 atoms, 2 k-points, 1,776 empty bands, 150 eV screening cutoff): 73 s on 16 vCPUs (AMD EPYC).", "Our DFT code, DD-RSH-CAM single point (31 atoms, 18 k-points): 2.6 min on 16 vCPUs (AMD EPYC).", "Our DFT code, DD-RSH-CAM's screened stand-in single point with band energies (31 atoms, 18 k-points, bands at 4 k-points): 3.8 min on 16 vCPUs (AMD EPYC).", "Our DFT code, r²SCAN single point (31 atoms, 24 k-points): 7 s on 16 vCPUs (AMD EPYC).", "Our DFT code, HSE06 single point with band energies (31 atoms, 18 k-points, bands at 4 k-points): 3.6 min on 16 vCPUs (AMD EPYC).", "Our DFT code, r²SCAN single point with band energies (31 atoms, 60 k-points, bands at 4 k-points): 19 s on 16 vCPUs (AMD EPYC).", "Our DFT code, r²SCAN DFPT Γ-point phonons, permittivity and Born charges with their ground state (31 atoms, 24 k-points, further k-points of its own for the field's response): 2.0 min on 16 vCPUs (AMD EPYC).", "pydefect, finite-size charge corrections, 19 runs: 2 to 4 s each on 4 vCPUs, summing to 48 s.", "Its runs, timed or not, include those on the perfect crystal, and the semilocal search for the defect's structures."]}}